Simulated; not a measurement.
{"formula": "Sc4IrPd2Sn", "space_group": "R-3m", "property": "Bader charges", "method": {"name": "r²SCAN, with Bader's analysis of the density", "program": "our DFT code", "known_error": "In our tests on over 100 crystals, our DFT code's and VASP's mean charges of an element differed by 0.01 e in the median, and by about 0.3 e at most, in perchlorates, where our DFT code's match a calculation with all the electrons."}, "notes": ["A Bader charge is not an oxidation state: in a salt it's usually smaller, and in an alloy it also counts how the atoms share the space.", "Our own script averages the atoms' charges, and gives any maximum of the density on a bond between two like atoms of a non-metal or metalloid to those atoms.", "Electrons between the atoms, as in an electride, count as an atom's unless the density has a maximum there.", "The values leave out spin–orbit coupling."], "structure": {"cell": {"a": 4.718, "c": 23.248}, "sites": [["Sc", "6c", 0, 0, 0.1154], ["Sc", "6c", 0, 0, 0.3678], ["Ir", "3a", 0, 0, 0], ["Pd", "6c", 0, 0, 0.2433], ["Sn", "3b", 0, 0, 0.5]], "relaxed_in": "r²SCAN", "starting_structure": "a calculated one from the Alexandria database"}, "values": {"mean_charges_e": {"Sc": 1.56, "Ir": -2.3, "Pd": -1.39, "Sn": -1.16}, "mean_basin_volumes_Å3": {"Sc": 11.0, "Ir": 29.1, "Pd": 24.2, "Sn": 28.0}}, "ground_state": {"method": "r²SCAN", "program": "our DFT code", "energy_above_hull_meV_per_atom": 34, "magnetic_order": "none"}, "run_times": {"this_property": ["Our DFT code, r²SCAN single point with Bader charges (8 atoms, 784 k-points): 28 s on 4 vCPUs (AMD EPYC)."]}}